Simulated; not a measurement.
{"formula": "SrPt2InSn", "space_group": "P2_1/m", "property": "plasma frequency and Fermi velocity", "method": {"name": "r²SCAN", "program": "The DFT code and BoltzTraP2 26.3.1", "known_error": "In our tests on 28 metals, its plasma frequencies missed the measured ones by 13% in the median and were mostly too high, most of all in the magnets Fe and FeSn, at 1.7 and 2.6 times the measured."}, "notes": ["BoltzTraP2 interpolated the bands from 1810 irreducible k-points. The sums over the Fermi surface are at 300 K, without spin–orbit coupling. The plasma frequency is Drude's, unscreened. All electrons are taken to have one mean free path λ, which isn't calculated. Correlations that make electrons heavier are left out."], "structure": {"cell": {"a": 4.824, "b": 4.637, "c": 10.444, "beta": 93.2}, "sites": [["Sr", "2e", 0.2347, 0.25, 0.244], ["Pt", "2e", 0.272, 0.25, 0.6343], ["Pt", "2e", 0.8222, 0.25, 0.0029], ["In", "2e", 0.7561, 0.25, 0.5035], ["Sn", "2e", 0.3083, 0.25, 0.8866]], "relaxed_in": "r²SCAN", "starting_structure": "a calculated one from the Open Quantum Materials Database"}, "values": {"plasma_frequency_eV": 4.18, "rms_fermi_velocity_1e5_m_per_s": 5.76, "resistivity_times_mean_free_path_1e-16_ohm_m2": 17.1, "lowest_plasma_frequency_eV": 3.36, "highest_plasma_frequency_eV": 5.0, "resistivity_times_mean_free_path_along_best_axis_1e-16_ohm_m2": 12.1, "resistivity_times_mean_free_path_along_worst_axis_1e-16_ohm_m2": 26.6}, "ground_state": {"method": "r²SCAN", "program": "dft", "energy_above_hull_meV_per_atom": 0, "magnetic_order": "none"}, "notes_on_the_results": {"notes": ["The plasma frequency is 5.00 eV along b, 4.03 at 11° from a and 3.36 at 11° from the normal to the ab plane, with a root mean square of 4.18. On their own k-mesh, these sums have 0.47 states per eV and atom at the Fermi level.", "The resistivity times λ is 12.1 × 10⁻¹⁶ Ω m² along b, 18.1 at 8° from a and 26.6 at 8° from the normal to the ab plane, with a harmonic mean of 17.1."]}, "run_times": {"this_property": ["r²SCAN single point with band energies, 8 runs (10 atoms, 196 k-points): from 11 s (bands at 252 k-points) to 34 s (bands at 905 k-points) on 16 vCPUs (AMD EPYC), summing to 3.1 min.", "BoltzTraP2, band interpolation and Boltzmann transport, 4 runs (10 atoms, 8 bands): from 6 s (99 irreducible k-points) to 16 s (1,810 irreducible k-points) on 4 vCPUs (Intel Xeon), summing to 34 s.", "Together these used 52 vCPU-minutes."]}}